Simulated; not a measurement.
{"formula": "Pt9AuSn2", "space_group": "P4/mmm", "property": "Mössbauer parameters", "of": {"nucleus": "119Sn"}, "method": {"name": "r²SCAN", "program": "dft", "known_error": "In our tests its isomer shifts missed 27 measured ones by 0.12 mm/s on average, and its splittings were typically a quarter off, and too large for tin(II)."}, "notes": ["The parameters are for atoms at rest. Velocities are for the γ ray of 23.87 keV. The splitting has the sign of eQVzz, for the excited level's tabulated quadrupole moment Q of −132 mb (Stone, IAEA, INDC(NDS)-0833, 2021).", "The isomer shift is against CaSnO₃ or SnO₂, from the density at the nucleus by a straight line that is fitted to the measured shifts of 27 sites. How well it ranks similar crystals hasn't been tested.", "Spin–orbit coupling is left out, which can move the gradients at and beside Pt, Au and Sn. In our tests it moved some heavy elements' by next to nothing, and Bi's in Bi₂Se₃ by over half."], "values": {"sites": {"Sn": {"isomer_shift_mm_per_s": 1.31, "quadrupole_splitting_mm_per_s": 0.09, "Vzz_1e21_V_per_m2": -1.09, "asymmetry": 0, "Vzz_axis": "along c"}}}, "structure": {"cell": {"a": 3.996, "c": 12.125}, "sites": [["Pt", "1a", 0, 0, 0], ["Pt", "2e", 0, 0.5, 0.5], ["Pt", "2g", 0, 0, 0.3358], ["Pt", "4i", 0, 0.5, 0.1677], ["Au", "1c", 0.5, 0.5, 0], ["Sn", "2h", 0.5, 0.5, 0.3278]], "relaxed_in": "r²SCAN", "starting_structure": "a calculated one from the Alexandria database"}, "ground_state": {"method": "r²SCAN", "program": "dft", "energy_above_hull_meV_per_atom": 33, "magnetic_order": "none"}, "notes_on_the_results": {"notes": ["By Löwdin's projections, Sn's valence shell holds 1.41 s and 2.60 p electrons, of which the p orbital along the axis of Vzz holds 0.88 electrons, and the two across it 0.86 each on average. These counts move charge from anions to cations, so they compare only between sites with like neighbours, and to about 0.03 electron. In our tests an imbalance of under 0.2 electron followed the gradient poorly. In a few test crystals an s electron was worth about +3.6 mm/s of shift, and a p electron −0.4."]}, "run_times": {"this_property": ["r²SCAN single point with electric field gradients (12 atoms, 968 k-points): 9 s on 16 vCPUs (AMD EPYC).", "r²SCAN single point with electric field gradients (12 atoms, 486 k-points): 18 s on 4 vCPUs (AMD EPYC).", "r²SCAN single point (12 atoms, 486 k-points): 25 s on 4 vCPUs (AMD EPYC).", "Together these used 5.3 vCPU-minutes."]}}